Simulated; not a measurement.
{"property": "segregation of a dopant, solute or vacancy to a planar fault", "host": "Al", "host_structure": "fcc", "fault": "intrinsic stacking fault on (1 1 1)", "guest": "Sb on a site of Al", "series": ["Guests on sites of Al at the intrinsic stacking fault on (1 1 1) in fcc Al"], "definition": "A segregation energy is that of the cell with the guest at a site, less that with it at the reference, 12.7 Å from the fault's middle. A negative one means that the fault binds the guest.", "method": "r²SCAN in VASP 6.6.1, with plane waves and PAW, in a fixed periodic cell of 132 sites, in which the faults lie 25 Å apart and the guest 9.8 Å from its images. The learned potential PET-MAD, which knows no charge, relaxed 15 starts, with the guest or its neighbours pushed off each site. r²SCAN relaxed every atom, from each ideal site, with no shake to break a start's symmetry. It took the PAW files Al and Sb_GW, and our own optimiser moved the atoms. Any Bader charges are critic2's, on VASP's grid, and any moments are within the PAW spheres. The plane waves had a cutoff of 350 eV, with Gaussian smearing of 0.2 eV, and energies are taken to zero width. It was relaxed on 4×4×1 k-points, and its energy is on 10×10×3. Each final structure was run with and without spin, on the coarser mesh, and the lower state kept. PBEsol and RPBE repeated the main sites as single points on r²SCAN's structures, at 350 and 350 eV. The structures were scaled by 1.007 for PBEsol and 1.018 for RPBE, which brings the pure host to that functional's own volume. There is no spin–orbit coupling, and no vibration or temperature. Neighbours are listed out to 3.44 Å, or to 1.22 times the nearest one's distance if that is more. The clean fault's and the perfect crystal's values are from smaller cells, with their own meshes and cutoffs.", "known_errors": "No segregation energy has been checked directly. The changes that they imply in an intrinsic fault's energy missed their check against four measured alloys of Cu and Ag, with 5 to 10% of solute: all fell, as measured, but the median error was 75% (8 mJ/m²), and the three of Cu fell too far. Wider or longer cells, or denser k-meshes, moved the energies of ten substitutional solutes in nonmagnetic elemental metals by 0.005 eV (5%) on average, and at most by 0.02. Larger cells weren't tried in compounds. A search with three times the starts and no symmetry changed one of 13 cases drawn at random, none of them an interstitial, by over 0.01 eV. That was Ni in TiN, by 0.06, which can leave its site in several directions. A metal's expansion is an estimate, corrected by the finer mesh's stress and a guessed stiffness, and can differ by 0.05 Å from its relaxed structure's. Any checks and tests that are quoted were made in another program, our DFT code, on like cells. On six nonmagnetic solutes in metals, the two programs' segregation energies differed on average by 0.005 eV (6%) in r²SCAN, and 0.006 (9%) in PBEsol and RPBE.", "segregation_energy_on_the_site_nearest_the_fault's_middle_eV": {"r2SCAN": -0.116, "PBEsol": -0.12, "RPBE": -0.122}, "agreement": "The methods agree on the sign. They span 0.006, or 5% of their mean size.", "sites": [{"height_ang": -1.17, "segregation_energy_eV": {"r2SCAN": -0.116, "PBEsol": -0.12, "RPBE": -0.122}, "r2SCAN": {"without_the_guest": {"stacking": "hexagonal", "neighbours_ang": "6 Al at 2.821, 3 Al at 2.832, 3 Al at 2.846"}, "neighbours_ang": "6 Al at 2.903, 3 Al at 2.918, 3 Al at 2.949", "move_off_the_site_ang": 0.02, "bader_charge_e": -1.4, "segregation_on_the_coarser_mesh_eV": -0.096}}, {"height_ang": -3.48, "segregation_energy_eV": {"r2SCAN": -0.016, "PBEsol": -0.02, "RPBE": -0.02}, "r2SCAN": {"without_the_guest": {"stacking": "cubic", "neighbours_ang": "3 Al at 2.816, 6 Al at 2.821, 3 Al at 2.832"}, "neighbours_ang": "9 Al at 2.905, 3 Al at 2.941", "move_off_the_site_ang": 0.02, "bader_charge_e": -1.5, "segregation_on_the_coarser_mesh_eV": -0.002}}, {"height_ang": -5.78, "segregation_energy_eV": {"r2SCAN": -0.022}, "r2SCAN": {"without_the_guest": {"stacking": "cubic", "neighbours_ang": "3 Al at 2.816, 9 Al at 2.821"}, "neighbours_ang": "6 Al at 2.903, 3 Al at 2.917, 3 Al at 2.932", "move_off_the_site_ang": 0.01, "bader_charge_e": -1.5, "segregation_on_the_coarser_mesh_eV": -0.015}}, {"height_ang": -10.39, "segregation_energy_eV": {"r2SCAN": 0.007}, "r2SCAN": {"without_the_guest": {"stacking": "cubic", "neighbours_ang": "12 Al at 2.822"}, "neighbours_ang": "6 Al at 2.903, 6 Al at 2.922", "move_off_the_site_ang": 0.0, "bader_charge_e": -1.5, "segregation_on_the_coarser_mesh_eV": 0.01}}, {"height_ang": -12.69, "role": "the reference", "stands_at_eV": 0.0, "r2SCAN": {"without_the_guest": {"stacking": "cubic", "neighbours_ang": "12 Al at 2.822"}, "neighbours_ang": "6 Al at 2.902, 6 Al at 2.922", "move_off_the_site_ang": 0.0, "bader_charge_e": -1.5}}], "change_in_the_fault's_energy_for_each_percent_of_those_sites_mJ_per_m2": {"about": "It's an estimate for dilute guests spread at random, with no segregation. One part sums the energies on the 6 atomic planes of Al nearest the fault, and is uncertain by about 1.0, from the reference alone. The other is from the clean fault's energies in our DFT code under biaxial strains of ±2%, as each per cent changes the lattice by +0.254%, taken as alike along all axes.", "r2SCAN": -7.2, "its_parts": {"from_the_sites": -7.1, "from_the_lattice": -0.1}}, "relaxation_volume_at_the_reference_from_the_cell's_pressure_r2SCAN_ang3": 12.1, "clean_fault_r2SCAN": {"energy_mJ_per_m2": 161, "expansion_along_the_normal_ang": 0.05, "volume_for_each_site_ang3": 15.9}, "perfect_crystal_r2SCAN": {"space_group": "Fm-3m (225)", "unstrained_cell_to_which_the_indices_refer": {"a_ang": 3.989, "b_ang": 3.989, "c_ang": 3.989, "alpha": 90.0, "beta": 90.0, "gamma": 90.0}, "bulk_modulus_at_fixed_shape_and_sites_GPa": 93}, "structures_r2SCAN": {"about": "The atoms are those nearest the guest, in Å from it, with z along the fault's normal.", "cell_ang": [[8.462, -4.885, 0.0], [0.0, 9.771, 0.0], [0.0, 0.0, 25.387]], "at_a_height_of_-1.17_ang": ["Sb 0.000 0.000 0.000", "Al 1.462 2.508 0.021", "Al 2.902 0.012 0.021", "Al -1.441 -2.520 0.021", "Al 1.441 -2.520 0.021", "Al -2.902 0.012 0.021", "Al -1.462 2.508 0.021", "Al 1.460 0.843 -2.383", "Al 0.000 -1.685 -2.383", "Al -1.460 0.843 -2.383", "Al 1.450 0.837 2.427", "Al 0.000 -1.674 2.427", "Al -1.450 0.837 2.427", "Al -2.806 -1.620 -2.302", "Al 2.806 -1.620 -2.302", "Al 0.000 3.240 -2.302", "Al -2.805 -1.620 2.354", "Al 2.805 -1.620 2.354", "Al 0.000 3.239 2.354", "Al 0.000 0.000 4.685", "Al -4.222 -2.438 0.022", "Al 0.000 4.876 0.022", "Al 4.222 -2.438 0.022", "Al 1.407 -4.094 -2.313", "Al -2.842 3.266 -2.313", "Al -1.411 -0.815 -4.630", "Al 0.000 1.629 -4.630", "Al 1.411 -0.815 -4.630", "Al 1.408 -4.091 2.368", "Al -2.839 3.265 2.368"], "at_the_reference": ["Sb 0.000 0.000 0.000", "Al 1.451 2.514 0.000", "Al 2.902 0.000 0.000", "Al -1.451 -2.514 0.000", "Al 1.451 -2.514 0.000", "Al -2.902 0.000 0.000", "Al -1.451 2.514 0.000", "Al 1.455 0.840 -2.391", "Al -1.455 -0.840 2.391", "Al 1.455 -0.840 2.391", "Al 0.000 -1.680 -2.391", "Al 0.000 1.680 2.391", "Al -1.455 0.840 -2.391", "Al 2.806 1.620 2.310", "Al -2.806 -1.620 -2.310", "Al 0.000 -3.240 2.310", "Al 2.806 -1.620 -2.310", "Al -2.806 1.620 2.310", "Al 0.000 3.240 -2.310", "Al -4.231 -2.443 0.000", "Al 0.000 -4.885 0.000", "Al -4.231 2.443 0.000", "Al 2.838 -3.264 2.321", "Al 1.408 -4.090 -2.321", "Al -1.408 4.090 2.321", "Al -2.838 3.264 -2.321", "Al 1.410 0.814 4.644", "Al -1.410 -0.814 -4.644", "Al 0.000 -1.628 4.644", "Al 1.410 -0.814 -4.644"]}, "run_times": ["r²SCAN relaxation of the perfect crystal, in VASP (1 atoms): 258 s on 16 vCPUs (AMD EPYC).", "r²SCAN relaxation of a fault, with single points of it and of the perfect crystal, in VASP (11 atoms): 968 s on 32 vCPUs (AMD EPYC).", "a search of a guest's sites and forms on the learned potential PET-MAD (132 atoms): 66 s on 16 vCPUs (AMD EPYC).", "r²SCAN runs of the wide cell without a guest, in VASP, 2 runs (132 atoms): 2,365 to 4,060 s each on 32 vCPUs (AMD EPYC).", "r²SCAN relaxation and single point of a guest at one site, in VASP, 5 runs (132 atoms): 2,268 to 4,487 s each on 32 vCPUs (AMD EPYC).", "PBEsol search for the perfect crystal's volume, in VASP (1 atoms): 50 s on 16 vCPUs (AMD EPYC).", "PBEsol single points on r²SCAN's structures, in VASP, 3 runs (132 atoms): 2,175 to 8,508 s each on 32 vCPUs (AMD EPYC, Intel Xeon).", "RPBE search for the perfect crystal's volume, in VASP (1 atoms): 55 s on 16 vCPUs (AMD EPYC).", "RPBE single points on r²SCAN's structures, in VASP, 3 runs (132 atoms): 2,227 to 2,723 s each on 32 vCPUs (AMD EPYC)."]}